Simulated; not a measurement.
{"formula": "SrB2O4", "space_group": "P2_1/c", "property": "refractive index and optical absorption", "method": {"name": "r²SCAN by independent particles, moved to HSE06's gap, without excitons, local fields, phonons or spin–orbit coupling", "program": "dft", "known_error": "In our tests on 54 crystals with direct gaps over 1.2 eV, it missed the refractive index measured below the gap by 3% on average, while Abbe numbers were about a quarter too high, and absorption near the edge was often only half the measured."}, "notes": ["The onsets share the error of HSE06's gap. In our tests on 19 crystals other than halides to which it gave over 6 eV, HSE06 missed the measured gap, mostly an edge of absorption, by 0.65 eV on average, and was usually too narrow.", "The remaining notes are on the crystal's structure and ground state.", "The gap in r²SCAN is typically 20 to 30% too narrow, by our tests."], "values": {"refractive_index_at_long_wavelengths": 1.68, "electronic_permittivity": 2.82, "refractive_index_at_589_nm": 1.69, "refractive_index_at_589_nm_by_polarisation": {"perpendicular to the ab plane": 1.68, "along b": 1.69, "along a": 1.7}, "birefringence_at_long_wavelengths": 0.015, "birefringence_at_589_nm": 0.016, "abbe_number": 89, "onset_of_direct_absorption_at_1_per_μm_eV": 8.35, "onset_above_band_gap_eV": 0.26, "onset_of_direct_absorption_at_10_per_μm_eV": 8.77, "direct_absorption_at_589_nm_per_μm": 0, "efficiency_of_an_ideal_solar_cell_0.5_μm_thick_by_direct_absorption_percent": 0.0}, "measured": ["Measured on SrB2O4 (Pbcn): refractive index 1.66 (powder, at 589 nm, greatest principal value, grain immersion).", "Measured on SrB2O4 (Pbcn): refractive index 1.65 (powder, at 589 nm, middle principal value, grain immersion)."], "structure": {"cell": {"a": 5.369, "b": 11.353, "c": 4.893, "beta": 108.97}, "sites": [["Sr", "4e", 0.1872, 0.1037, 0.3277], ["B", "4e", 0.2711, 0.7289, 0.8001], ["B", "4e", 0.4623, 0.5846, 0.5508], ["O", "4e", 0.1106, 0.7377, 0.9951], ["O", "4e", 0.2908, 0.0108, 0.8607], ["O", "4e", 0.3668, 0.6084, 0.7917], ["O", "4e", 0.4983, 0.69, 0.4071]], "relaxed_in": "r²SCAN", "starting_structure": "a guess, made by putting other elements into another crystal's structure, and relaxing or resizing it with learned potentials"}, "ground_state": {"method": "r²SCAN", "program": "dft", "energy_above_hull_meV_per_atom": 0, "magnetic_order": "none"}, "notes_on_the_results": {"notes": ["Every transition is moved up by 1.11 eV, which makes the least direct gap 8.09 eV, as in HSE06. That is also its band gap.", "The transition across r²SCAN's least direct gap, at Γ, is forbidden or nearly so: its Kane energy 2|p|²/m is under 0.01 eV. The first transition at that point whose mean Kane energy is 1 eV or more lies 0.60 eV higher.", "Some polarisation reaches 1 per μm at 8.27 eV, and at 8.41 eV all of them do, a spread of 0.14 eV. The first polarisation lies perpendicular to the ab plane and the last at 25° from a, 63° apart.", "Up to 15 eV, the mean ε₂, smoothed, has a peak of 3.0 at 11.5 eV."]}, "run_times": {"this_property": ["HSE06 single point with band energies (28 atoms, 20 k-points, bands at 9 k-points): 29 s on 16 vCPUs (AMD EPYC).", "r²SCAN single point with independent-particle optics, 2 runs (28 atoms, 60 k-points): 31 s (1 k-point for the optics, 74 empty bands) and 8.2 min (97 empty bands) on 4 vCPUs (AMD EPYC).", "Together these used 43 vCPU-minutes."]}}